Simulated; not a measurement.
{"formula": "MgHg3Se4", "space_group": "P-43m", "property": "point defect", "of": {"defect": "Hg on Se's site"}, "method": {"name": "r²SCAN+rVV10 supercell at one k-point, searched from several starting structures in PBEsol, corrected for its size, and set against HSE06's band edges", "program": "VASP 6.6.1, with our DFT code for the band edges and the permittivity, and pydefect 0.10.1 for the correction"}, "notes": ["Charges from +2 to −4 were calculated, in a supercell of 48 atoms whose images lie 10.5 Å apart. There, at one mean-value k-point, away from Γ, VASP relaxed 23 defect structures with PBEsol, and then, with r²SCAN+rVV10, the best at each charge that the defect held. A relaxation stops, often at its first step in the second functional, once it is predicted to gain under 4 meV more in the first or 8 meV in the second, and that gain is counted. One that runs out of steps may have up to 50 meV left. The size correction (after Kumagai and Oba) uses a static permittivity of 18.2, from our DFT code's perturbation theory with r²SCAN. That functional gives this crystal a direct gap of only 0.33 eV, so the permittivity is a rough one, from a coarse k-mesh that avoids the points of high symmetry.", "The remaining notes are on the crystal's structure and ground state.", "The ground state's two gaps alone don't show whether spin–orbit coupling has inverted the bands."], "caution": "Some of these results are doubtful; see the notes after them.", "values": {"host_band_gap_eV": 0.77, "stable_charges": [2, 1, 0], "transition_levels": [{"charges": "+2/+1", "above_valence_band_eV": 0.75, "below_conduction_band_eV": 0.01, "kind": "shallow donor"}, {"charges": "+1/0", "above_valence_band_eV": 0.76, "below_conduction_band_eV": 0.0, "kind": "shallow donor"}], "formation_energy_with_fermi_level_at_valence_band_top_eV": {"+2": -0.31, "+1": 0.44, "0": 1.21}, "formation_energy_with_fermi_level_in_mid_gap_eV": 0.46, "growth_for_these_energies": {"favours_the_defect": "most", "chemical_potentials_from_elements_at_0_K_eV": {"Hg": 0.0, "Se": -0.51}, "in_equilibrium_with": ["the phases into which the crystal would decompose, in its place", "elemental Hg", "solid HgSe from the Materials Project"]}, "opposite_growth": {"chemical_potentials_from_elements_at_0_K_eV": {"Hg": -0.44, "Se": -0.07}, "in_equilibrium_with": ["the phases into which the crystal would decompose, in its place", "solid HgSe from the Materials Project", "solid MgSe from the Materials Project", "solid MgSe₂ from the Materials Project"], "adds_to_formation_energy_eV": 0.88}}, "structure": {"cell": {"a": 6.089}, "sites": [["Mg", "1a", 0, 0, 0], ["Hg", "3c", 0, 0.5, 0.5], ["Se", "4e", 0.2437, 0.2437, 0.2437]], "relaxed_in": "r²SCAN+rVV10", "starting_structure": "a calculated one, made by putting other elements into a structure from the Materials Project or the Crystallography Open Database and relaxing it with the learned potential PET-OMat"}, "ground_state": {"method": "r²SCAN+rVV10", "program": "our DFT code", "energy_above_hull_meV_per_atom": 37, "magnetic_order": "none"}, "notes_on_the_results": {"notes": ["Aligned by the mean electrostatic potential, HSE06's valence-band top lies 0.25 eV below r²SCAN+rVV10's, and its conduction-band bottom 0.24 eV above r²SCAN+rVV10's, whose gap is 0.28 eV with the supercell's settings. These values leave out spin–orbit coupling, which narrows the ground state's gap by 0.10 eV. Unless it is said below, a deep level stays put while those edges move, so its depth changes by that edge's shift.", "The level (+2/+1) is shallow: no deeper state of its electron was found by a search that began in PBEsol, and a hydrogen-like model with a calculated band mass of 0.072 free-electron masses binds it by roughly 0.012 eV. The level (+1/0) is shallow: no deeper state of its electron was found by a search that began in PBEsol, and a hydrogen-like model with a calculated band mass of 0.072 free-electron masses binds it by under 0.01 eV.", "At a charge of +2, it has 1 Mg at 3.10 Å and 3 Hg at 3.17 Å, where Se had 1 Mg at 2.57 Å and 3 Hg at 2.66 Å.", "At a charge of 0 it or the atoms near it can rearrange, but the best such structure that was found misses being stable by 0.39 eV where it comes nearest: it has 3 Hg at 2.92 to 3.01 Å, 1 Mg at 3.22 Å and 2 Se at 3.40 Å, where Se had 1 Mg at 2.57 Å and 3 Hg at 2.66 Å, and lies 1.3 Å off the site, and one Hg atom has moved 1.5 Å towards the defect's site.", "These energies put the crystal 37 meV per atom above its competing phases of other formulas, so it is taken as level with them, which narrows the chemical potentials' range or fixes them.", "At a charge of −4 at least one starting structure didn't settle, or rearranged the whole cell, and is left out.", "With the Fermi level at the valence-band top, the formation energy is 3.26 eV at a charge of −1, 4.55 eV at −2, 7.00 eV at −3 and 9.36 eV at −4. By these runs those charges are never stable, and in a larger cell the defect may not keep them.", "With the Fermi level less than 0.15 eV above the valence-band top its energy is below zero, so it would form until it had pushed the Fermi level back.", "With so narrow a gap in r²SCAN the bands are far from parabolic, so the band mass is rough, and so is a shallow level's depth. Only the nearest neighbours are listed, so longer bonds may be left out.", "Another form of this crystal is 1 meV per atom lower, so this one may be unstable to a distortion that this supercell can't hold.", "The remaining notes are on the crystal's structure and ground state.", "In r²SCAN+rVV10, a gap as narrow as this crystal's is often half the real one, or less."], "on_the_method": {"known_error": "This sort of defect wasn't checked systematically, but donors' levels deeper than 0.1 eV were 0.4 eV from measured ones on average, and anion vacancies' 0.6 eV; formation energies were 0.5 eV off for Schottky and Frenkel pairs, nearly all in halides, and a like calculation of neutral oxygen vacancies was 0.8 eV off."}}, "run_times": {"this_property": ["Our DFT code, r²SCAN single point, 2 runs (8 atoms): 5 s (54 k-points) and 7 s (256 k-points) on 4 vCPUs (AMD EPYC).", "Our DFT code, r²SCAN single point with band energies, 3 runs (8 atoms, 5×5×5 k-mesh): from 6 s (bands at 2 k-points) to 10 s (bands at 36 k-points) on 4 vCPUs (AMD EPYC), summing to 25 s.", "Our DFT code, HSE06 single point with band energies (8 atoms, 5×5×5 k-mesh, bands at 1 k-point): 47 s on 16 vCPUs (AMD EPYC).", "Our DFT code, r²SCAN single point with band energies (8 atoms, 5×5×5 k-mesh, bands at 4 k-points): 7 s on 4 vCPUs (AMD EPYC).", "Our DFT code, r²SCAN DFPT permittivity and Born charges with their ground state (8 atoms, 32 k-points): 3.6 min on 4 vCPUs (AMD EPYC).", "Our DFT code, r²SCAN DFPT Γ-point phonons with their ground state (8 atoms, 32 k-points): 11 min on 4 vCPUs (AMD EPYC).", "pydefect, finite-size charge corrections, 29 runs: 2 to 3 s each on 4 vCPUs (AMD EPYC), summing to 72 s.", "Its runs, timed or not, include those on the perfect crystal, and any on an element, but not those behind its hull of competing phases."]}}